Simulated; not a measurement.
{"formula": "K2Cu2GeS4", "space_group": "P2/c", "property": "lattice thermal conductivity", "of": {"temperature_K": 600}, "method": {"name": "the phonons' Boltzmann equation with three-phonon, four-phonon and isotope scattering, and wave-like tunnelling between branches, on forces from r²SCAN", "program": "The DFT code, phono3py 4.13 and FourPhonon 1.3, with our own scripts for the force constants", "known_error": "In our tests near 300 K, some in PBEsol, crystals that were too anharmonic for this method or had imaginary modes came out at 0.3 to 4 times the measured value."}, "notes": ["The crystal is taken as perfectly ordered, and any mixing of its elements on one kind of site, as in a solid solution, would usually lower the conductivity, and greatly if their masses differ widely.", "An element's sites are numbered in the order in which the structure lists them.", "Wavevectors q are in the reciprocal axes of the conventional cell.", "The remaining notes are on the crystal's structure and ground state.", "r²SCAN puts Cu's and Ag's filled d levels too high, so such a compound's gap is typically 0.6 to 1.1 eV too narrow, and can close."], "caution": "Some of these results are doubtful; see the notes after them.", "values": {"conductivity_W_per_m_K": null}, "structure": {"cell": {"a": 7.082, "b": 5.337, "c": 11.118, "beta": 112.91}, "sites": [["K", "2a", 0, 0, 0], ["K", "2e", 0, 0.4742, 0.25], ["Cu", "4g", 0.5009, 0.2474, 0.028], ["Ge", "2f", 0.5, 0.7472, 0.25], ["S", "4g", 0.2955, 0.0313, 0.821], ["S", "4g", 0.2967, 0.4749, 0.5775]], "relaxed_in": "r²SCAN", "starting_structure": "a calculated one from the Open Quantum Materials Database"}, "ground_state": {"method": "r²SCAN", "program": "dft", "energy_above_hull_meV_per_atom": 8, "magnetic_order": "none"}, "notes_on_the_results": {"notes": ["The conductivity isn't settled, since in displacements as large as thermal motion's at 600 K the cubic forces are 34.0% of the harmonic ones, and we trust force constants of the lattice at rest only up to 30%. The fitted force constants give no imaginary phonon.", "Its phonons' widths are on average 32.1% of their frequencies, counting none as over 100%, where we trust this perturbation theory only up to 8%. Without four-phonon scattering, whose calculated rates are unsure once they are so high, the mean width would be 18.1%. The solution itself came to 0.38 W/(m K), as a mean over directions. That and the figures below may be far off, and count as no values. In our tests, crystals that were too anharmonic mostly came out at 0.4 to 0.9 times their measured conductivities, but CuI at 4 times. The force constants were fitted to the forces in 78 randomly displaced supercells, with Born charges found by perturbation theory with r²SCAN.", "By direction, the solution came to 0.34 W/(m K) along a, 0.38 along b and 0.43 along c, and its principal values are 0.32, 0.38 and 0.43. The lowest lies 1° from the normal to b and c.", "The heat capacity is 1.89 MJ/(m³ K). In displacements as large as classical thermal motion's, the cubic forces are 34% of the harmonic ones. The strongest bonds set that figure, which says little of a loosely held atom. Over all the modes, most of which carry little heat, the phonons' widths are on average 32.1% of their frequencies, and would be 18.1% without four-phonon scattering. Four-phonon collisions make 34% of the scattering of those that carry the heat.", "Half of the heat is carried by phonons below 30 cm⁻¹, and nine tenths below 240, in a spectrum that reaches 396 and whose widest gap runs from 288 to 341. Half is carried by free paths of over 3.4 nm, in modes that hold 0.36% of the heat capacity. Half is carried by phonons that are faster than 2.2 km/s, and half by those that live longer than 1.3 ps. These medians follow whichever modes still carry the heat, so more scattering can raise them.", "By frequency, in steps of 50 cm⁻¹ from zero, the shares of the heat are 75, 9, 5, 1, 1, 3, 0 and 6%. By branch, counted from the lowest at each wavevector, the first 6 carry 30, 24, 21, 2, 2 and 0%, and the other 48 together 21%.", "These are the 8 modes with the largest shares of the heat on this mesh of 385 wavevectors, each with its number of equivalent wavevectors, its frequency, speed and lifetime, and their joint share: branch 3 at q = (0, 0, 1/5), ×2, 27 cm⁻¹, 4.1 km/s, 5.5 ps, 6.8%; branch 1 at q = (1/7, 0, −1/5), ×2, 19 cm⁻¹, 2.6 km/s, 7.5 ps, 4.0%; branch 1 at q = (0, 0, 1/5), ×2, 13 cm⁻¹, 2.6 km/s, 6.9 ps, 3.3%; branch 3 at q = (1/7, 0, 0), ×2, 30 cm⁻¹, 3.6 km/s, 2.5 ps, 2.6%; branch 2 at q = (1/7, 1/11, −1/5), ×4, 24 cm⁻¹, 2.4 km/s, 3.4 ps, 2.6%; branch 3 at q = (0, 1/11, 0), ×2, 23 cm⁻¹, 3.9 km/s, 2.7 ps, 2.5%; branch 3 at q = (1/7, 0, −1/5), ×2, 29 cm⁻¹, 3.7 km/s, 2.2 ps, 2.5%; branch 2 at q = (1/7, 1/11, 0), ×4, 21 cm⁻¹, 2.3 km/s, 3.3 ps, 2.2%. The modes nearest Γ also stand for the longer waves that the mesh misses, so their shares, and those of the lowest frequencies, depend on the mesh. The four-phonon rates are sampled at random, so the lifetime and share of a mode that is scattered mostly that way can be far off.", "It would be 22% higher without four-phonon scattering, the same with one isotope of each element, and the same by relaxation times, which treat every collision as resisting the flow. Tunnelling between modes gives 63% of it, or 0.24 W/(m K), which is left out of the shares of the heat above. Our own correction for the longest sound waves, which phono3py's mesh samples poorly, gives 7% of the conductivity. In grains of 100 nm, whose walls scatter every phonon, it is 0.37 W/(m K), or 97% as much. That includes 0.24 W/(m K) of tunnelling, which was calculated again with the walls' scattering added to the modes' widths. Of the heat in those grains, tunnelling aside, half is carried below 31 cm⁻¹ and nine tenths below 251, and the lowest three branches carry 73%. With tunnelling, the conductivity within such a grain is 0.33 W/(m K) along a, 0.37 along b and 0.42 along c. Tunnelling isn't calculated again for the mean values without four-phonon scattering and with one isotope of each element, but is held at 0.24 W/(m K).", "By the fitted force constants, the lowest optical mode at Γ is 49 cm⁻¹, moving the atoms mostly along a, with 79% of its kinetic energy on Cu and 11% on K (11% on K1); and the lowest mode of the waves that double the cell, at q = (0, 0, 1/2), is 31 cm⁻¹, moving the atoms mostly along a, with 45% of its kinetic energy on Cu, 25% on S (13% on S1 and 12% on S2), 19% on K and 12% on Ge. Under 40 cm⁻¹ the fit can be off by tens of cm⁻¹, and can hide a weak instability. A mode can be low because its atoms are heavy, so these shares needn't show which atom is held most loosely.", "At 600 K its phonons are strongly damped. Heat then also shifts their frequencies, which is left out, and can change the value by a third or more.", "A separate calculation of its harmonic spectrum, by frozen waves, found no imaginary mode at its own wavevectors."]}, "run_times": {"this_property": ["Drawing of randomly displaced supercells: 1 s on 4 vCPUs (AMD EPYC).", "r²SCAN single point, 82 runs: from 10 s (54 atoms, 2×2×2 k-mesh) to 55 s (90 atoms, 12 k-points) on 16 vCPUs, summing to 31 min.", "r²SCAN DFPT permittivity and Born charges with their ground state (18 atoms, 36 k-points, further k-points of its own for the field's response): 56 s on 16 vCPUs (AMD EPYC).", "phono3py and FourPhonon, phonon Boltzmann transport with three-phonon scattering and randomly sampled four-phonon processes, after a fit of force constants to given forces (18 atoms, 385 three-phonon q-points): 6.6 min on 16 vCPUs (AMD EPYC).", "Together these used 10 vCPU-hours."]}}